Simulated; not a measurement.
{"film": "amorphous In–Ga–Zn oxide (In:Ga:Zn = 2:3:1)", "defect": "a proton", "series": "Protons in whole cells of amorphous In–Ga–Zn oxides, from film to film", "method": "Plane-wave PAW DFT in our DFT code, at the one k-point (¼, ¼, ¼) and at the film's own fixed lattice. r²SCAN found the structures, with the middle of a smooth cutoff at 330 eV in the searches and then at 540 eV. HSE06, DD-PBE0 and HISS are single points at those structures, at 510 eV. DD-PBE0 has 1/ε∞ = 0.282 of exact exchange, by the film's calculated ε∞, and HISS is a double range-separated hybrid. An even number of electrons was relaxed without spin, and then tested for a lower magnetic state in r²SCAN, but not in the hybrids. \"HSE06, relaxed\" has each structure converged again in HSE06. The search alone was at the k-point (½, ½, ½). A site is named by the metals about its O in the perfect film. The proton was relaxed from three starts on every O, and from more on the lower ones, with no anneal of the film. The hydride was relaxed in holes throughout the cell, and again about the lowest. A minimum or a hop wasn't kept if its atoms that move over 0.5 Å are 20 or more, and form a chain across the cell, and so join their own images. A glass can relax for good when it's disturbed. So at low or limiting minima the defect was undone and the film relaxed, and any gain of over 0.05 eV was added back there, and at each minimum that is nearer to that film than to the first. That test can miss a gain, so a low site may still owe some of its depth to one. It can also find a gain that a form hadn't taken, which puts that form too high. At −1, H was also searched throughout the cell as a hydroxyl beside two electrons that metals trap, mostly by drawing two metals together as the O between them made way. That search was at (¼, ¼, ¼), and passed over any form whose undoing left the glass itself lower. Each such form has its own correction for images. It had no hops, so how fast it arises is unknown. Hops between those minima were then tried in rounds, the likeliest to carry the flow first, by nudged elastic bands or from guessed saddles, and each saddle was converged and relaxed down both sides. It gets the lesser of their gains, and lies no lower than either. A converged elastic band also joins its own ends, at its top, and a low one that failed to was run longer, with twice the images. A band can step over a narrow saddle or a gain, or pass through a minimum or a hop that spans the cell, and so may join its ends too low. The search paired only minima whose O lie within 3.5 Å in the perfect film, and tried at most two hops between two O. But the film can shift two O together, so a last stage also allowed pairs whose O lie further apart, and any hop that was guessed to be low. It tried those that were likely to lower the way across, in up to six rounds. The long-range barrier is the top of the lowest way that was found from a site to its own periodic image, over the cell's lowest site, without the zero-point energy. The diffusivity D is that of one defect in equilibrium on the whole periodic network, as the mean of three axes. The search aims at the lowest way in any direction, so D is often that of one channel, which repeats from cell to cell. Rates are from harmonic transition-state theory with quantum modes and no thermal expansion, times Skodje and Truhlar's tunnelling factor for a parabolic barrier. A prefactor is one saddle's rate divided by exp(−barrier/kT), so it includes the zero-point energy, which the barrier leaves out. Every method's rate has r²SCAN's prefactor, in which any other mode within 15 cm⁻¹ of zero counts as 15. The modes are the whole cell's, at the search's settings. A site's share of the time includes its vibrations' free energy, and a rate from the lowest site counts only for that site's share. Only the sites and saddles that matter most were converged at 540 eV, and have their own hybrids and modes. The rest keep the search's energies, moved as those moved on average, though a hybrid can reorder them by a few tenths of an eV. A linear fit of ours, of the hybrids' energies to interatomic distances, then picked any further minima of charge +1 that a hybrid might put under the lowest, and up to three of those were converged too. One was passed over if it lay in another relaxed film, or if its own or a neighbour's undoing showed a gain in r²SCAN, or by that fit one of over half its depth in a hybrid. No value is the fit's. It also picked saddles to converge, where their assumed heights made a hybrid's way across seem too low or too high. A step's free energy is never taken as lower than that of either end. Where unconverged minima more than halved D in that way, the weightiest were converged too. A missed hop would make D too low, and a missed deeper site too high. A real film also has rarer and deeper sites than one cell, and other defects that trap, so fewer defects should move more slowly there. A formation energy has the Fermi level at the same method's conduction edge, with the atoms at rest, counts O from ½O₂ and H from ½H₂, and has Kumagai and Oba's correction for a charge's images, as the mean over the cell's converged structures at that charge. The level is the Fermi level at which the lowest forms that were found at the two charges tie, wherever they lie in the cell. It's counted from that edge, so one in the gap is negative. D at the edge is for the Fermi level at the conduction edge, if the proton freely becomes the cell's lowest hydride or, where that was searched, its lowest hydroxyl beside two trapped electrons, which are assumed not to move. It counts H's own three modes in each. A hydride can in fact hop, which may raise it by several decades where the (+1/−1) level is in the gap, while a lower form at −1 would lower it. In, Ga and Zn count as bonded to O within 2.65, 2.35 and 2.5 Å, and to H within 2.45, 2.2 and 2.25. A bond to O is broken or made if it passes that by 0.15 Å on both sides.", "film's_making": "The film is modelled by 8 cubic, periodic and stoichiometric cells of 174 atoms, with no surface and no hydrogen of their own. A learned potential cooled each from a melt, at 10 K/ps from 1,900 to 700 K, at no pressure. r²SCAN relaxed the cells to zero pressure, though a cube keeps a shear stress of about 1 GPa, and aged them: it put a vacancy (neutral, and +2) or a proton at each O, or a hydride beside each metal atom, relaxed, undid that and relaxed again, and kept any form that was over 0.04 eV lower with no O–O or metal–metal bond. A wider search can still find lower ones. A sputtered or ALD film isn't made so, and its structure may differ.", "known_errors": "In six cells of different compositions, r²SCAN's search went on with more starts at every O and about 70% more hops, but within its limits on which minima it pairs. That moved the barrier by at most 0.04 eV (3%), and D at 300 °C by at most 0.4 of a decade. An anneal by a learned potential, of 32 ps at up to 900 K, then led to a deeper site in two, by 0.12 and 0.18 eV (9 and 15% of the barrier, and about a decade in D), or in all six, by up to 0.5, if changes that span the cell count. In 14 cells the lowest site and the two weightiest saddles were converged again in a cell eight times as large, in r²SCAN at the lower cutoff and with no new search. The heights of 27 saddles moved by 0.12 eV (root mean square; 9% of the mean barrier), and by up to 0.3, while 1 didn't converge. None of those cells was of lowered density. Some of a site's depth in a hybrid may be a gain of the film's that r²SCAN lacks. The remaining tests were of single hops in such films. At the full cutoff and with opposite finite differences, 12 hops' r²SCAN prefactors moved by 0.08 of a decade (root mean square; 20%), but the harmonic approximation itself wasn't tested. At the same structures, 31 r²SCAN barriers differed in VASP by 0.05 eV (root mean square; 6%). Against the RPA at the same structures, 36 barriers of defects with H were on average 12% lower in r²SCAN, and 7 to 8% in HSE06 and DD-PBE0, while HISS's scattered by 12%. For 24 of bare vacancies, the root mean square difference was 5% in HSE06 and DD-PBE0, 10% in r²SCAN and 14% in HISS.", "lab_check": "For H⁺ in crystalline In₂O₃, HSE06's diffusivity at 450 °C was 6 times the measured one, within our bar of 30 times, but its activation energy was 44% (0.21 eV) too high, which misses our bar of 25%. In amorphous InGaZnO₄, HSE06's diffusivity (a geometric mean of eight cells) was off from four measured ones by a factor of 12 (from the logarithms' root mean square), within the bar of 30, being about 12 times too low at 100 °C and 19 times too high at 400. Its activation energy was 54% (0.44 eV) over the slope through those four, which misses the bar of 25%, and the other methods' were 46 to 68% over. The search was widened after the first comparison, in which HSE06 had a factor of 14 and 61%. The four are from one study, by way of a later paper's figure, of films rich in H whose ratio we took to be 1:1:1, and don't lie on one line: deuterium's slope up to 200 °C is 0.89 eV, and H's from 300 °C is 1.29. In crystalline ZnO, where we set no bar as measured slopes disagree, HSE06's diffusivity at 300 °C was about 85 times two measured ones, which traps may lower. Models of films' anneals and transistors' drift that were built on like calculations have missed their tests against measurements.", "cell": {"name": "cell 7", "atoms": "In24 Ga36 Zn12 O102", "side_Å": 12.98, "film's_density_g/cm³": 5.81, "defects_per_cm³": "5e+20"}, "search": "456 relaxations and 360 tried hops gave 320 minima and 280 saddles that were kept. Of those, 5 sites and 8 tops were converged at 540 eV and kept, which in r²SCAN at 300 °C have 99% of the defect's time and 70% of the resistance. The main ones are given.", "lowest_sites": [{"site": "O 99 (Ga2Zn)", "hydrogen": [{"nearest_O_Å": 1.0, "next_O_Å": 1.59, "between_those_O_Å": 2.56, "nearest_O's_metals": "Ga at 1.83 Å (4 O), Ga at 2.13 Å (5 O)", "Bader_charge_e": 0.62}], "film's_change": {"furthest_move": "O by 0.81 Å", "move_over_0.5_Å": "2 O", "bonds_broken": "1 Ga–O and 1 Zn–O", "bonds_made": "2 In–O, 1 Ga–O and 1 Zn–O"}, "over_the_lowest_eV": {"r²SCAN": 0.0, "HSE06": 0.0, "DD-PBE0": 0.0, "HISS": 0.0, "HSE06, relaxed": 0.0}, "share_of_the_defect's_time_in_r²SCAN": {"100 °C": "49%", "400 °C": "30%"}}, {"site": "O 154 (Ga2)", "hydrogen": [{"nearest_O_Å": 0.983, "next_O_Å": 1.76, "between_those_O_Å": 2.7, "nearest_O's_metals": "Ga at 1.92 Å (5 O), Ga at 1.95 Å (4 O)", "Bader_charge_e": 0.62}], "film's_change": {"furthest_move": "Ga by 0.35 Å", "bonds_made": "1 In–O"}, "over_the_lowest_eV": {"r²SCAN": 0.05, "HSE06": 0.07, "DD-PBE0": 0.08, "HISS": 0.11, "HSE06, relaxed": 0.03}, "share_of_the_defect's_time_in_r²SCAN": {"100 °C": "40%", "400 °C": "50%"}}], "lowest_way_across_in_r²SCAN": {"steps": 15, "sites": "O 136 (InGa2), O 79 (Ga3), O 165 (InGaZn), O 147 (InGaZn), O 93 (In3), O 167 (Ga2Zn), O 108 (InGa2Zn), O 166 (In2Zn), O 126 (InGaZn), O 136 (InGa2)"}, "limiting_steps": [{"step": "the proton moves to another O", "top": "a saddle", "sites": ["InGaZn", "InGa2"], "H_moves_Å": 2.17, "film's_change": {"furthest_move": "In by 0.94 Å", "move_over_0.5_Å": "2 In and 1 O", "bonds_broken": "1 In–O", "bonds_made": "1 In–O and 1 Ga–O"}, "hydrogen": [{"nearest_O_Å": 1.158, "next_O_Å": 1.31, "between_those_O_Å": 2.47, "nearest_O's_metals": "Ga at 1.88 Å (4 O), Ga at 1.95 Å (5 O)", "Bader_charge_e": 0.62}], "atoms_within_3.5_Å_of_the_moving_H_xyz": "H 0.00 0.00 0.00; O 1.00 -0.59 0.03; O -1.18 0.57 0.05; Ga 0.29 -2.40 0.17; In -1.20 0.35 2.11; O -0.98 -1.77 1.48; Ga -1.24 2.26 -0.62; Ga 2.37 -0.10 1.22; O 0.48 2.52 -1.26; In 0.84 0.96 -2.56; O -1.05 0.12 -2.80; O 0.32 1.73 2.43; O -0.64 -2.56 -1.45; Zn 1.04 2.91 0.93; Zn -2.12 -1.33 -2.20; O 2.73 1.74 1.10", "imaginary_wavenumber_cm⁻¹": 575, "over_the_lowest_site_eV": {"r²SCAN": 1.35, "HSE06": 1.44, "DD-PBE0": 1.47, "HISS": 1.57, "HSE06, relaxed": 1.44}, "prefactor_from_r²SCAN's_lowest_site_THz": {"100 °C": 480.0, "200 °C": 250.0, "300 °C": 160.0, "400 °C": 120.0}, "share_of_the_network's_resistance_in_r²SCAN": {"100 °C": "47%", "400 °C": "34%"}, "sets_the_barrier_in": ["r²SCAN", "HSE06", "DD-PBE0", "HSE06, relaxed"]}, {"step": "the proton turns on its O", "top": "a saddle", "sites": ["InGa2"], "H_moves_Å": 1.86, "film's_change": {"furthest_move": "O by 0.32 Å"}, "hydrogen": [{"nearest_O_Å": 0.96, "next_O_Å": 2.77, "between_those_O_Å": 3.33, "nearest_O's_metals": "Ga at 1.89 Å (4 O), Ga at 1.97 Å (5 O)", "Bader_charge_e": 0.57}], "atoms_within_3.5_Å_of_the_moving_H_xyz": "H 0.00 0.00 0.00; O 0.29 -0.62 0.68; Ga 1.61 0.09 1.84; Ga -0.63 -2.36 0.65; In -0.11 1.31 -2.29; O 1.91 1.21 -1.59; O -0.56 2.66 -0.78; O -1.57 -2.22 -0.94; O -2.86 0.76 0.40; O -2.00 0.44 -2.21; O 1.76 1.93 1.56; O 0.62 -0.51 -2.98; O -1.96 -1.59 1.86; Zn -2.98 -0.76 -0.97; O 3.14 -0.04 0.82; In -2.23 0.49 2.40; Zn 0.03 3.08 1.29; Ga 2.76 1.89 -0.06; Ga -2.34 2.40 -0.26; O -0.71 1.86 2.74", "imaginary_wavenumber_cm⁻¹": 374, "over_the_lowest_site_eV": {"r²SCAN": 1.32, "HSE06": 1.39, "DD-PBE0": 1.4, "HISS": 1.48, "HSE06, relaxed": 1.39}, "prefactor_from_r²SCAN's_lowest_site_THz": {"100 °C": 91.0, "200 °C": 86.0, "300 °C": 86.0, "400 °C": 88.0}, "share_of_the_network's_resistance_in_r²SCAN": {"100 °C": "22%", "400 °C": "12%"}}, {"step": "the proton moves to another O, with its O–H bond whole at the top", "top": "a saddle", "sites": ["InGaZn", "InGaZn"], "H_moves_Å": 1.98, "film's_change": {"furthest_move": "Zn by 1.18 Å", "move_over_0.5_Å": "1 Zn", "bonds_broken": "2 Zn–O", "bonds_made": "2 Zn–O"}, "hydrogen": [{"nearest_O_Å": 0.98, "next_O_Å": 1.91, "between_those_O_Å": 2.59, "nearest_O's_metals": "Ga at 1.91 Å (4 O), Zn at 2.07 Å (6 O), In at 2.18 Å (5 O)", "Bader_charge_e": 0.61}], "atoms_within_3.5_Å_of_the_moving_H_xyz": "H 0.00 0.00 0.00; O 0.14 -0.82 -0.52; O -1.73 0.74 0.35; Zn -1.24 -1.58 0.82; In 0.67 0.31 -2.30; Ga 1.51 -2.04 0.02; O 0.86 1.81 1.57; O 0.27 2.17 -1.38; In -0.93 2.61 0.45; O -0.73 -0.73 2.61; O 2.54 0.11 -1.35; Ga 0.56 0.62 2.94; O 0.37 -2.79 1.27; O -1.15 -0.23 -3.15; O 2.80 -1.48 1.15; O -3.14 -1.52 0.24", "imaginary_wavenumber_cm⁻¹": 223, "over_the_lowest_site_eV": {"r²SCAN": 1.21, "HSE06": 1.28, "DD-PBE0": 1.3, "HISS": 1.41, "HSE06, relaxed": 1.29}, "prefactor_from_r²SCAN's_lowest_site_THz": {"100 °C": 70.0, "200 °C": 63.0, "300 °C": 60.0, "400 °C": 59.0}, "share_of_the_network's_resistance_in_r²SCAN": {"100 °C": "4%", "400 °C": "11%"}}, {"step": "the proton moves to another O", "top": "a saddle", "sites": ["InGaZn", "Ga3"], "H_moves_Å": 1.55, "film's_change": {"furthest_move": "O by 0.45 Å"}, "hydrogen": [{"nearest_O_Å": 1.207, "next_O_Å": 1.28, "between_those_O_Å": 2.48, "nearest_O's_metals": "Ga at 1.84 Å (4 O), Ga at 1.93 Å (4 O)", "Bader_charge_e": 0.62}], "atoms_within_3.5_Å_of_the_moving_H_xyz": "H 0.00 0.00 0.00; O -0.41 -0.16 1.13; O 0.47 0.06 -1.18; Ga 0.53 -1.63 1.72; O -1.77 1.32 -1.05; Ga -1.18 -0.15 -2.14; Ga -1.01 2.25 0.35; Zn 1.25 -1.78 -1.32; O 1.98 -1.67 0.56; O 0.78 2.56 0.33; In 1.64 1.84 -1.52; Ga -2.06 0.10 2.09; O -0.62 -2.24 -1.83; O -0.67 -2.95 1.40; O -1.82 1.96 2.00; Ga 3.22 -0.25 0.94", "imaginary_wavenumber_cm⁻¹": 967, "over_the_lowest_site_eV": {"r²SCAN": 1.22, "HSE06": 1.33, "DD-PBE0": 1.38, "HISS": 1.58, "HSE06, relaxed": 1.34}, "prefactor_from_r²SCAN's_lowest_site_THz": {"100 °C": 2500.0, "200 °C": 810.0, "300 °C": 420.0, "400 °C": 270.0}, "share_of_the_network's_resistance_in_r²SCAN": {"100 °C": "0%", "400 °C": "3%"}, "sets_the_barrier_in": ["HISS"]}], "long-range_barrier_eV": {"r²SCAN": 1.35, "HSE06": 1.44, "DD-PBE0": 1.47, "HISS": 1.58, "HSE06, relaxed": 1.44}, "its_range_across_methods": {"eV": 0.23, "percent_of_their_mean": 16}, "that_barrier_plus_the_lowest_site's_formation_energy_eV": {"r²SCAN": 0.14, "HSE06": 0.34, "DD-PBE0": 0.76, "HISS": 0.72, "HSE06, relaxed": 0.41}, "level_(+1/−1)_between_the_lowest_forms,_with_H⁻_alone_at_−1,_from_the_conduction_edge_eV": {"r²SCAN": 0.95, "HSE06": 0.79, "DD-PBE0": 0.36, "HISS": 0.41, "HSE06, relaxed": 0.73}, "that_level_with_the_lower_of_H⁻_and_a_hydroxyl_beside_two_trapped_electrons_eV": {"r²SCAN": 0.81, "HSE06": 0.7, "DD-PBE0": 0.31, "HISS": 0.41, "HSE06, relaxed": 0.65}, "methods_agree_on_that_one's_sign": true, "diffusivity": {"100 °C": {"log10_of_D_in_cm²/s": {"r²SCAN": -18.4, "HSE06": -19.2, "DD-PBE0": -19.9, "HISS": -21.1, "HSE06, relaxed": -19.9}, "range_in_decades": 2.7, "log10_of_D_at_the_edge": "the same", "proton's_over_deuteron's_in_r²SCAN": 1.8}, "200 °C": {"log10_of_D_in_cm²/s": {"r²SCAN": -14.8, "HSE06": -15.4, "DD-PBE0": -16.0, "HISS": -17.0, "HSE06, relaxed": -16.1}, "range_in_decades": 2.2, "log10_of_D_at_the_edge": "the same", "proton's_over_deuteron's_in_r²SCAN": 1.6}, "300 °C": {"log10_of_D_in_cm²/s": {"r²SCAN": -12.4, "HSE06": -13.0, "DD-PBE0": -13.5, "HISS": -14.3, "HSE06, relaxed": -13.6}, "range_in_decades": 1.9, "log10_of_D_at_the_edge": "the same", "proton's_over_deuteron's_in_r²SCAN": 1.5}, "400 °C": {"log10_of_D_in_cm²/s": {"r²SCAN": -10.8, "HSE06": -11.3, "DD-PBE0": -11.7, "HISS": -12.5, "HSE06, relaxed": -11.8}, "range_in_decades": 1.7, "log10_of_D_at_the_edge": "the same", "proton's_over_deuteron's_in_r²SCAN": 1.4}}, "Arrhenius_fit_of_D": {"activation_energy_eV": {"r²SCAN": 1.26, "HSE06": 1.31, "DD-PBE0": 1.35, "HISS": 1.43, "HSE06, relaxed": 1.35}, "log10_of_D0_in_cm²/s": {"r²SCAN": -1.3, "HSE06": -1.4, "DD-PBE0": -1.6, "HISS": -1.7, "HSE06, relaxed": -1.7}}, "notes": ["The defect was undone at 50 minima of charge +1, and the film gained under 0.05 eV at each.", "At 1 of the converged sites and tops the run in relaxed HSE06 failed or moved away, so the HSE06 single point stands in, plus the others' mean change on relaxing."], "run_times": ["rough r²SCAN relaxations of a search, in our DFT code, 56 runs (174 atoms): 7 to 23 s each on one H200.", "rough r²SCAN searches for saddles, from guesses or nudged elastic bands, with their descents, in our DFT code, 120 runs (175 atoms): 31 to 137 s each on one H200.", "rough r²SCAN nudged elastic bands with twice the images, and their saddles and descents, in our DFT code, 3 runs (175 atoms): 42 to 94 s each on one H200.", "r²SCAN relaxation and single point, in our DFT code, 6 runs (175 atoms): 13 to 21 s each on one H200.", "single points in HSE06, DD-PBE0, HISS, with the search for lower states, in our DFT code, 13 runs (175 atoms): 37 to 55 s each on one H200.", "HSE06 relaxation and single point, in our DFT code, 6 runs (175 atoms): 22 to 33 s each on one H200.", "the whole cell's rough r²SCAN force constants, by finite differences, in our DFT code, 12 runs (175 atoms): 122 to 164 s each on one H200.", "r²SCAN saddle search and single point, in our DFT code, 7 runs (175 atoms): 13 to 20 s each on one H200.", "HSE06 saddle search and single point, in our DFT code, 7 runs (175 atoms): 29 to 95 s each on one H200.", "the molecule H₂ in each method, in our DFT code (2 atoms): 59 s on one H200."]}